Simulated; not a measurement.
{"material": "amorphous Si₀.₈Tm₀.₂O₁.₉ on 4H-SiC", "family": "amorphous insulators on GaN and silicon carbide", "design": {"channel": "4H-SiC", "host": "Si", "guest": "Tm", "share": 0.2, "nitrogen": 0}, "what": "one periodic stack of amorphous Si₀.₈Tm₀.₂O₁.₉ and 4H-SiC(0001), with two interfaces", "formula": "Tm8C120H24O88Si152", "method": "Quenched from the melt with the learned potential PET-MAD, and partly relaxed in r²SCAN (our DFT code) with the channel's inner planes held. The barriers use this stack's line-up, HSE06 edges for the channel, and dielectric-dependent PBE0 edges for the vibrating glass. The channel is two mirrored halves, whose backs are capped with hydrogen and face each other across a gap.", "check_against_measurements": {"summary": "Barriers for holes were compared with 18 photoemission values from three groups, mostly of simple oxides on GaN. A change of insulator within one group's values was 0.63 eV off, against 1.03 eV for predicting no change, but among the metal oxides alone it was hardly better than predicting no change. Barriers for electrons failed the same check (1.6 eV off, no better than no change), and oxynitrides, the interface's own dipole and the other properties are unchecked.", "properties": {"barrier for holes": {"bar": "missed, with an error in a change of 0.63 eV, where 0.5 was allowed and predicting no change gives 1.03", "least_change_taken_as_resolved": "0.65 eV"}}, "failed": {"barrier for electrons": "an error in a change of 1.63 eV, against a bar of 0.50 and 1.60 for predicting no change"}}, "known_limit": "Against 12 measured cases on GaN and SiC, ten of this method's conduction edges were within about 0.8 eV, as often high as low. MgO's was about 3 eV too low, and that of an oxide of Al and Ti 1.5 eV too high. So a change in the barrier for electrons between insulators was no better than predicting none. Where our DFT code holds a lanthanide's 4f shell in the core, it uses pslibrary's PAW files with an added f projector. That projector was set by agreement with VASP, so a repeat in VASP isn't wholly independent.", "caveats": ["The learned potential treated Tm as Lu. DFT has Tm with its 4f shell in the core, so the edges leave out any 4f levels.", "By our own rule, a cell is partly crystallised if its cations' strongest Bragg peak is over half a perfect crystal's. Glassy ones have 0.15 to 0.4 of it, and some lie between.", "The hybrid's gaps of these glasses can miss those of real films by about 2 eV either way. Silica's is 9.9 eV against a measured 8.9 (Afanas'ev and Stesmans, 2000), and MgO's barriers on GaN are 2.3 eV for holes and 0.1 for electrons, against a measured 1.2 and 2.8 (Supardan and colleagues, 2019)."], "against_photoemission": "This very pair wasn't compared. In the check's SiO₂ on 4H-SiC, the insulator's conduction edge over the channel's valence edge is 0.13 eV above one group's measured value, and the barrier for holes is 0.88 eV above one group's measured value. This design may miss by another amount.", "quench_ps": 13.8, "partly_crystallised": false, "strongest_bragg_peak_of_the_cations": 0.165, "barriers_ev": {"electrons": 2.465, "holes": 2.803}, "r2scan_gap_at_one_k_point_ev": 2.941, "largest_force_left_ev_angstrom": 0.048, "structure_from_learned_potential": {"lattice_angstrom": [[9.228, 5.328, 0.0], [-9.228, 5.328, 0.0], [0.0, 0.0, 47.041]], "sites_fractional": [["Si", 0.0007, 0.5005, 0.5833], ["Si", 0.1675, 0.844, 0.5827], ["Si", 0.9964, 0.9997, 0.5817], ["Si", 0.1632, 0.3261, 0.583], ["Si", 0.332, 0.665, 0.5829], ["Si", 0.3438, 0.1679, 0.5819], ["Si", 0.4998, 0.5071, 0.5831], ["Si", 0.6695, 0.838, 0.5813], ["Si", 0.5025, 0.0014, 0.5814], ["Si", 0.6687, 0.3457, 0.5853], ["Si", 0.8372, 0.6715, 0.5833], ["Si", 0.8313, 0.1696, 0.5816], ["C", 0.167, 0.6716, 0.5711], ["C", 0.3373, 0.0008, 0.5681], ["C", 0.1699, 0.1638, 0.5699], ["C", 0.3289, 0.4971, 0.5696], ["C", 0.4995, 0.8323, 0.5689], ["C", 0.5027, 0.3408, 0.5701], ["C", 0.6684, 0.6701, 0.5696], ["C", 0.8339, 0.0042, 0.568], ["C", 0.6663, 0.1744, 0.5698], ["C", 0.8358, 0.5034, 0.57], ["C", 0.9998, 0.8366, 0.5686], ["C", 0.0008, 0.3336, 0.5695], ["Si", 0.1666, 0.6678, 0.5297], ["Si", 0.3339, 0.9998, 0.5285], ["Si", 0.1674, 0.166, 0.5292], ["Si", 0.3323, 0.499, 0.5292], ["Si", 0.4996, 0.8327, 0.5288], ["Si", 0.5009, 0.3349, 0.5294], ["Si", 0.667, 0.6672, 0.5292], ["Si", 0.8334, 0.0005, 0.5284], ["Si", 0.6665, 0.1689, 0.5293], ["Si", 0.8334, 0.5001, 0.5296], ["Si", 0.9998, 0.8338, 0.5288], ["Si", 0.0001, 0.3333, 0.5291], ["C", 0.1667, 0.5, 0.5158], ["C", 0.3333, 0.8333, 0.5158], ["C", 0.1667, 1.0, 0.5158], ["C", 0.3333, 0.3333, 0.5158], ["C", 0.5, 0.6667, 0.5158], ["C", 0.5, 0.1667, 0.5158], ["C", 0.6667, 0.5, 0.5158], ["C", 0.8333, 0.8333, 0.5158], ["C", 0.6667, 1.0, 0.5158], ["C", 0.8333, 0.3333, 0.5158], ["C", 0.0, 0.6667, 0.5158], ["C", 0.0, 0.1667, 0.5158], ["Si", 0.1667, 0.5, 0.4755], ["Si", 0.3333, 0.8333, 0.4755], ["Si", 0.1667, 1.0, 0.4755], ["Si", 0.3333, 0.3333, 0.4755], ["Si", 0.5, 0.6667, 0.4755], ["Si", 0.5, 0.1667, 0.4755], ["Si", 0.6667, 0.5, 0.4755], ["Si", 0.8333, 0.8333, 0.4755], ["Si", 0.6667, 1.0, 0.4755], ["Si", 0.8333, 0.3333, 0.4755], ["Si", 0.0, 0.6667, 0.4755], ["Si", 0.0, 0.1667, 0.4755], ["C", 0.1667, 0.6667, 0.4621], ["C", 0.3333, 0.0, 0.4621], ["C", 0.1667, 0.1667, 0.4621], ["C", 0.3333, 0.5, 0.4621], ["C", 0.5, 0.8333, 0.4621], ["C", 0.5, 0.3333, 0.4621], ["C", 0.6667, 0.6667, 0.4621], ["C", 0.8333, 0.0, 0.4621], ["C", 0.6667, 0.1667, 0.4621], ["C", 0.8333, 0.5, 0.4621], ["C", 0.0, 0.8333, 0.4621], ["C", 0.0, 0.3333, 0.4621], ["Si", 0.1667, 0.6667, 0.422], ["Si", 0.3333, 0.0, 0.422], ["Si", 0.1667, 0.1667, 0.422], ["Si", 0.3333, 0.5, 0.422], ["Si", 0.5, 0.8333, 0.422], ["Si", 0.5, 0.3333, 0.422], ["Si", 0.6667, 0.6667, 0.422], ["Si", 0.8333, 0.0, 0.422], ["Si", 0.6667, 0.1667, 0.422], ["Si", 0.8333, 0.5, 0.422], ["Si", 0.0, 0.8333, 0.422], ["Si", 0.0, 0.3333, 0.422], ["C", 1.0, 0.5, 0.4087], ["C", 0.1667, 0.8333, 0.4087], ["C", 0.0, 0.0, 0.4087], ["C", 0.1667, 0.3333, 0.4087], ["C", 0.3333, 0.6667, 0.4087], ["C", 0.3333, 0.1667, 0.4087], ["C", 0.5, 0.5, 0.4087], ["C", 0.6667, 0.8333, 0.4087], ["C", 0.5, 1.0, 0.4087], ["C", 0.6667, 0.3333, 0.4087], ["C", 0.8333, 0.6667, 0.4087], ["C", 0.8333, 0.1667, 0.4087], ["Si", 1.0, 0.5, 0.3685], ["Si", 0.1667, 0.8333, 0.3685], ["Si", 0.0, 0.0, 0.3685], ["Si", 0.1667, 0.3333, 0.3685], ["Si", 0.3333, 0.6667, 0.3685], ["Si", 0.3333, 0.1667, 0.3685], ["Si", 0.5, 0.5, 0.3685], ["Si", 0.6667, 0.8333, 0.3685], ["Si", 0.5, 1.0, 0.3685], ["Si", 0.6667, 0.3333, 0.3685], ["Si", 0.8333, 0.6667, 0.3685], ["Si", 0.8333, 0.1667, 0.3685], ["C", 0.1667, 0.6667, 0.3551], ["C", 0.3333, 0.0, 0.3551], ["C", 0.1667, 0.1667, 0.3551], ["C", 0.3333, 0.5, 0.3551], ["C", 0.5, 0.8333, 0.3551], ["C", 0.5, 0.3333, 0.3551], ["C", 0.6667, 0.6667, 0.3551], ["C", 0.8333, 0.0, 0.3551], ["C", 0.6667, 0.1667, 0.3551], ["C", 0.8333, 0.5, 0.3551], ["C", 0.0, 0.8333, 0.3551], ["C", 0.0, 0.3333, 0.3551], ["H", 0.1667, 0.6667, 0.3323], ["H", 0.3333, 0.0, 0.3323], ["H", 0.1667, 0.1667, 0.3323], ["H", 0.3333, 0.5, 0.3323], ["H", 0.5, 0.8333, 0.3323], ["H", 0.5, 0.3333, 0.3323], ["H", 0.6667, 0.6667, 0.3323], ["H", 0.8333, 0.0, 0.3323], ["H", 0.6667, 0.1667, 0.3323], ["H", 0.8333, 0.5, 0.3323], ["H", 0.0, 0.8333, 0.3323], ["H", 0.0, 0.3333, 0.3323], ["Si", 0.9947, 0.4997, 0.0008], ["Si", 0.1655, 0.8315, 0.0018], ["Si", 0.9954, 0.9957, 0.0017], ["Si", 0.1654, 0.342, 0.0004], ["Si", 0.3394, 0.6759, 0.9996], ["Si", 0.3225, 0.1564, 0.998], ["Si", 0.4968, 0.4978, 0.9985], ["Si", 0.6672, 0.8336, 0.9991], ["Si", 0.504, 0.0082, 0.9977], ["Si", 0.665, 0.332, 0.0036], ["Si", 0.8304, 0.6629, 0.0008], ["Si", 0.8405, 0.1688, 0.9993], ["C", 0.1658, 0.6647, 0.0128], ["C", 0.3335, 0.9999, 0.0131], ["C", 0.1639, 0.1685, 0.0121], ["C", 0.3351, 0.5045, 0.0126], ["C", 0.504, 0.8408, 0.0128], ["C", 0.4917, 0.327, 0.012], ["C", 0.6639, 0.6637, 0.0127], ["C", 0.8329, 0.0005, 0.0134], ["C", 0.6717, 0.1675, 0.0131], ["C", 0.831, 0.5003, 0.0153], ["C", 0.9967, 0.8299, 0.0144], ["C", 0.9987, 0.3358, 0.0141], ["Si", 0.1668, 0.6662, 0.0534], ["Si", 0.3341, 0.0005, 0.0533], ["Si", 0.1667, 0.1672, 0.0532], ["Si", 0.3341, 0.5013, 0.0532], ["Si", 0.5009, 0.8352, 0.053], ["Si", 0.4974, 0.3317, 0.0532], ["Si", 0.6658, 0.6659, 0.0532], ["Si", 0.8329, 0.0002, 0.0536], ["Si", 0.6678, 0.1659, 0.0535], ["Si", 0.8333, 0.5005, 0.0546], ["Si", 0.9989, 0.8324, 0.0541], ["Si", 0.9994, 0.3336, 0.0539], ["C", 0.1667, 0.5, 0.0668], ["C", 0.3333, 0.8333, 0.0668], ["C", 0.1667, 1.0, 0.0668], ["C", 0.3333, 0.3333, 0.0668], ["C", 0.5, 0.6667, 0.0668], ["C", 0.5, 0.1667, 0.0668], ["C", 0.6667, 0.5, 0.0668], ["C", 0.8333, 0.8333, 0.0668], ["C", 0.6667, 1.0, 0.0668], ["C", 0.8333, 0.3333, 0.0668], ["C", 0.0, 0.6667, 0.0668], ["C", 0.0, 0.1667, 0.0668], ["Si", 0.1667, 0.5, 0.107], ["Si", 0.3333, 0.8333, 0.107], ["Si", 0.1667, 1.0, 0.107], ["Si", 0.3333, 0.3333, 0.107], ["Si", 0.5, 0.6667, 0.107], ["Si", 0.5, 0.1667, 0.107], ["Si", 0.6667, 0.5, 0.107], ["Si", 0.8333, 0.8333, 0.107], ["Si", 0.6667, 1.0, 0.107], ["Si", 0.8333, 0.3333, 0.107], ["Si", 0.0, 0.6667, 0.107], ["Si", 0.0, 0.1667, 0.107], ["C", 0.1667, 0.6667, 0.1205], ["C", 0.3333, 0.0, 0.1205], ["C", 0.1667, 0.1667, 0.1205], ["C", 0.3333, 0.5, 0.1205], ["C", 0.5, 0.8333, 0.1205], ["C", 0.5, 0.3333, 0.1205], ["C", 0.6667, 0.6667, 0.1205], ["C", 0.8333, 0.0, 0.1205], ["C", 0.6667, 0.1667, 0.1205], ["C", 0.8333, 0.5, 0.1205], ["C", 0.0, 0.8333, 0.1205], ["C", 0.0, 0.3333, 0.1205], ["Si", 0.1667, 0.6667, 0.1606], ["Si", 0.3333, 0.0, 0.1606], ["Si", 0.1667, 0.1667, 0.1606], ["Si", 0.3333, 0.5, 0.1606], ["Si", 0.5, 0.8333, 0.1606], ["Si", 0.5, 0.3333, 0.1606], ["Si", 0.6667, 0.6667, 0.1606], ["Si", 0.8333, 0.0, 0.1606], ["Si", 0.6667, 0.1667, 0.1606], ["Si", 0.8333, 0.5, 0.1606], ["Si", 0.0, 0.8333, 0.1606], ["Si", 0.0, 0.3333, 0.1606], ["C", 1.0, 0.5, 0.1738], ["C", 0.1667, 0.8333, 0.1738], ["C", 0.0, 0.0, 0.1738], ["C", 0.1667, 0.3333, 0.1738], ["C", 0.3333, 0.6667, 0.1738], ["C", 0.3333, 0.1667, 0.1738], ["C", 0.5, 0.5, 0.1738], ["C", 0.6667, 0.8333, 0.1738], ["C", 0.5, 1.0, 0.1738], ["C", 0.6667, 0.3333, 0.1738], ["C", 0.8333, 0.6667, 0.1738], ["C", 0.8333, 0.1667, 0.1738], ["Si", 1.0, 0.5, 0.2141], ["Si", 0.1667, 0.8333, 0.2141], ["Si", 0.0, 0.0, 0.2141], ["Si", 0.1667, 0.3333, 0.2141], ["Si", 0.3333, 0.6667, 0.2141], ["Si", 0.3333, 0.1667, 0.2141], ["Si", 0.5, 0.5, 0.2141], ["Si", 0.6667, 0.8333, 0.2141], ["Si", 0.5, 1.0, 0.2141], ["Si", 0.6667, 0.3333, 0.2141], ["Si", 0.8333, 0.6667, 0.2141], ["Si", 0.8333, 0.1667, 0.2141], ["C", 0.1667, 0.6667, 0.2275], ["C", 0.3333, 0.0, 0.2275], ["C", 0.1667, 0.1667, 0.2275], ["C", 0.3333, 0.5, 0.2275], ["C", 0.5, 0.8333, 0.2275], ["C", 0.5, 0.3333, 0.2275], ["C", 0.6667, 0.6667, 0.2275], ["C", 0.8333, 0.0, 0.2275], ["C", 0.6667, 0.1667, 0.2275], ["C", 0.8333, 0.5, 0.2275], ["C", 0.0, 0.8333, 0.2275], ["C", 0.0, 0.3333, 0.2275], ["H", 0.1667, 0.6667, 0.2503], ["H", 0.3333, 0.0, 0.2503], ["H", 0.1667, 0.1667, 0.2503], ["H", 0.3333, 0.5, 0.2503], ["H", 0.5, 0.8333, 0.2503], ["H", 0.5, 0.3333, 0.2503], ["H", 0.6667, 0.6667, 0.2503], ["H", 0.8333, 0.0, 0.2503], ["H", 0.6667, 0.1667, 0.2503], ["H", 0.8333, 0.5, 0.2503], ["H", 0.0, 0.8333, 0.2503], ["H", 0.0, 0.3333, 0.2503], ["O", 0.2964, 0.9048, 0.8712], ["O", 0.052, 0.4031, 0.6685], ["O", 0.513, 0.7241, 0.6596], ["O", 0.3338, 0.6473, 0.6175], ["Si", 0.0056, 0.5035, 0.6514], ["O", 0.0607, 0.8917, 0.9215], ["O", 0.4988, 0.1285, 0.7657], ["O", 0.4581, 0.4351, 0.7035], ["Si", 0.351, 0.7437, 0.7206], ["O", 0.3754, 0.1559, 0.6158], ["O", 0.9821, 0.3471, 0.9186], ["O", 0.5102, 0.8595, 0.707], ["O", 0.6834, 0.833, 0.9655], ["O", 0.3546, 0.1561, 0.7124], ["Si", 0.9646, 0.2066, 0.8347], ["Tm", 0.6831, 0.6328, 0.7168], ["Tm", 0.8567, 0.7942, 0.6544], ["Si", 0.69, 0.4303, 0.6532], ["Si", 0.1332, 0.9617, 0.9516], ["Si", 0.7035, 0.4912, 0.813], ["Si", 0.317, 0.4494, 0.6944], ["O", 0.4964, 0.8473, 0.9158], ["Si", 0.6684, 0.0067, 0.6292], ["O", 0.1896, 0.1074, 0.6517], ["Si", 0.269, 0.0257, 0.6375], ["O", 0.3223, 0.4604, 0.66], ["O", 0.3597, 0.7059, 0.966], ["O", 0.8333, 0.627, 0.8303], ["O", 0.0298, 0.1084, 0.8449], ["O", 0.0705, 0.3226, 0.8124], ["O", 0.3219, 0.5854, 0.7096], ["O", 0.0266, 0.8202, 0.6789], ["O", 0.5166, 0.048, 0.964], ["Si", 0.493, 0.297, 0.702], ["O", 0.0046, 0.8669, 0.8049], ["Si", 0.1689, 0.8049, 0.6781], ["O", 0.0495, 0.352, 0.7594], ["O", 0.366, 0.5686, 0.9229], ["O", 0.1801, 0.3675, 0.8837], ["Si", 0.116, 0.8178, 0.7922], ["O", 0.3921, 0.3487, 0.9152], ["O", 0.9404, 0.4912, 0.7354], ["Si", 0.9112, 0.3279, 0.7414], ["O", 0.2202, 0.9218, 0.7684], ["O", 0.5564, 0.2969, 0.6706], ["Si", 0.0424, 0.3981, 0.8861], ["O", 0.7755, 0.8409, 0.8345], ["O", 0.1435, 0.2921, 0.6177], ["O", 0.6385, 0.6237, 0.9181], ["O", 0.5788, 0.5317, 0.8067], ["O", 0.1566, 0.8396, 0.9675], ["O", 0.1693, 0.3022, 0.7027], ["O", 0.6309, 0.3598, 0.7251], ["Tm", 0.2932, 0.1316, 0.7549], ["Si", 0.1496, 0.325, 0.7817], ["O", 0.8282, 0.639, 0.9649], ["Si", 0.6226, 0.2948, 0.7584], ["O", 0.779, 0.9721, 0.9073], ["O", 0.2529, 0.0666, 0.8346], ["O", 0.6711, 0.0031, 0.663], ["Si", 0.2232, 0.2677, 0.9031], ["Si", 0.6798, 0.9178, 0.8306], ["O", 0.6782, 0.8658, 0.6163], ["O", 0.8488, 0.6861, 0.617], ["O", 0.1518, 0.3651, 0.9664], ["O", 0.6271, 0.1175, 0.8974], ["Si", 0.4812, 0.5164, 0.9297], ["O", 0.3601, 0.7594, 0.7538], ["O", 0.0558, 0.5455, 0.8767], ["O", 0.4857, 0.0465, 0.8281], ["Si", 0.8988, 0.7991, 0.832], ["O", 0.5675, 0.8571, 0.806], ["Si", 0.3585, 0.7127, 0.9315], ["O", 0.2859, 0.1177, 0.962], ["Si", 0.8181, 0.4868, 0.9521], ["Si", 0.6073, 0.855, 0.6818], ["O", 0.1709, 0.8868, 0.6162], ["Si", 0.632, 0.9618, 0.8972], ["Tm", 0.4384, 0.9202, 0.7832], ["O", 0.2355, 0.8269, 0.8161], ["O", 0.097, 0.1901, 0.9273], ["Tm", 0.6722, 0.1857, 0.8517], ["O", 0.8444, 0.4492, 0.6625], ["O", 0.3065, 0.9501, 0.6631], ["O", 0.4876, 0.485, 0.9639], ["O", 0.6767, 0.3482, 0.9687], ["O", 0.924, 0.2766, 0.8622], ["O", 0.215, 0.7092, 0.9227], ["O", 0.8102, 0.151, 0.6165], ["Si", 0.0195, 0.2692, 0.9441], ["O", 0.522, 0.9978, 0.6163], ["O", 0.6987, 0.5763, 0.6665], ["Tm", 0.1131, 0.7519, 0.8919], ["O", 0.4986, 0.5305, 0.6177], ["O", 0.9982, 0.9748, 0.9667], ["O", 0.0003, 0.4823, 0.6173], ["O", 0.7522, 0.4636, 0.7786], ["O", 0.147, 0.1788, 0.7745], ["O", 0.9006, 0.2388, 0.7122], ["Tm", 0.5671, 0.2056, 0.9322], ["Si", 0.1293, 0.0477, 0.8566], ["O", 0.6702, 0.3527, 0.8309], ["O", 0.9629, 0.4927, 0.966], ["O", 0.0104, 0.8689, 0.86], ["O", 0.482, 0.3412, 0.768], ["O", 0.9745, 0.1362, 0.6644], ["O", 0.6682, 0.3744, 0.6196], ["O", 0.6198, 0.9349, 0.862], ["O", 0.5636, 0.6129, 0.7528], ["O", 0.0238, 0.6518, 0.7822], ["O", 0.129, 0.6661, 0.6578], ["Si", 0.4842, 0.4944, 0.7768], ["O", 0.8747, 0.1779, 0.9642], ["Si", 0.4182, 0.5918, 0.6386], ["Si", 0.0168, 0.266, 0.6877], ["Si", 0.323, 0.9609, 0.8395], ["O", 0.9802, 0.0048, 0.6172], ["O", 0.7601, 0.4243, 0.9214], ["O", 0.3182, 0.4567, 0.7831], ["Tm", 0.8055, 0.8263, 0.9321], ["Si", 0.9032, 0.5839, 0.7574], ["O", 0.23, 0.7786, 0.7076], ["Si", 0.077, 0.1479, 0.6377], ["O", 0.7565, 0.2512, 0.7573], ["O", 0.7953, 0.0986, 0.8243], ["O", 0.7356, 0.8257, 0.6918], ["O", 0.8643, 0.6878, 0.741], ["O", 0.2106, 0.1327, 0.885]]}, "structure_after_r2scan": {"lattice_angstrom": [[9.228, 5.328, 0.0], [-9.228, 5.328, 0.0], [0.0, 0.0, 47.041]], "sites_fractional": [["Si", 0.0002, 0.499, 0.5833], ["Si", 0.1668, 0.8418, 0.5825], ["Si", 0.9961, 0.9983, 0.5813], ["Si", 0.1626, 0.3247, 0.5828], ["Si", 0.332, 0.6636, 0.583], ["Si", 0.3425, 0.166, 0.582], ["Si", 0.4996, 0.5053, 0.5829], ["Si", 0.6689, 0.8363, 0.5812], ["Si", 0.5019, 0.9999, 0.5815], ["Si", 0.6682, 0.3436, 0.585], ["Si", 0.8367, 0.6697, 0.5833], ["Si", 0.8305, 0.1678, 0.5817], ["C", 0.1668, 0.67, 0.5712], ["C", 0.3367, 0.9993, 0.5681], ["C", 0.1695, 0.1629, 0.5697], ["C", 0.3286, 0.4958, 0.5696], ["C", 0.4989, 0.8309, 0.5689], ["C", 0.5018, 0.3389, 0.5701], ["C", 0.668, 0.6687, 0.5696], ["C", 0.8333, 0.0028, 0.5679], ["C", 0.6658, 0.1728, 0.5698], ["C", 0.8356, 0.502, 0.5699], ["C", 0.9994, 0.835, 0.5685], ["C", 0.0001, 0.3323, 0.5696], ["Si", 0.1666, 0.6675, 0.5298], ["Si", 0.3339, 0.9995, 0.5286], ["Si", 0.1674, 0.1658, 0.5292], ["Si", 0.3321, 0.4987, 0.5293], ["Si", 0.4993, 0.8324, 0.5289], ["Si", 0.5006, 0.3346, 0.5295], ["Si", 0.667, 0.667, 0.5293], ["Si", 0.8333, 0.0003, 0.5285], ["Si", 0.6665, 0.1687, 0.5294], ["Si", 0.8335, 0.5, 0.5296], ["Si", 0.9997, 0.8334, 0.5289], ["Si", 0.9998, 0.3329, 0.5292], ["C", 0.1667, 0.5, 0.5158], ["C", 0.3333, 0.8333, 0.5158], ["C", 0.1667, 1.0, 0.5158], ["C", 0.3333, 0.3333, 0.5158], ["C", 0.5, 0.6667, 0.5158], ["C", 0.5, 0.1667, 0.5158], ["C", 0.6667, 0.5, 0.5158], ["C", 0.8333, 0.8333, 0.5158], ["C", 0.6667, 1.0, 0.5158], ["C", 0.8333, 0.3333, 0.5158], ["C", 0.0, 0.6667, 0.5158], ["C", 0.0, 0.1667, 0.5158], ["Si", 0.1667, 0.5, 0.4755], ["Si", 0.3333, 0.8333, 0.4755], ["Si", 0.1667, 1.0, 0.4755], ["Si", 0.3333, 0.3333, 0.4755], ["Si", 0.5, 0.6667, 0.4755], ["Si", 0.5, 0.1667, 0.4755], ["Si", 0.6667, 0.5, 0.4755], ["Si", 0.8333, 0.8333, 0.4755], ["Si", 0.6667, 1.0, 0.4755], ["Si", 0.8333, 0.3333, 0.4755], ["Si", 0.0, 0.6667, 0.4755], ["Si", 0.0, 0.1667, 0.4755], ["C", 0.1667, 0.6667, 0.4621], ["C", 0.3333, 0.0, 0.4621], ["C", 0.1667, 0.1667, 0.4621], ["C", 0.3333, 0.5, 0.4621], ["C", 0.5, 0.8333, 0.4621], ["C", 0.5, 0.3333, 0.4621], ["C", 0.6667, 0.6667, 0.4621], ["C", 0.8333, 0.0, 0.4621], ["C", 0.6667, 0.1667, 0.4621], ["C", 0.8333, 0.5, 0.4621], ["C", 0.0, 0.8333, 0.4621], ["C", 0.0, 0.3333, 0.4621], ["Si", 0.1667, 0.6667, 0.422], ["Si", 0.3333, 0.0, 0.422], ["Si", 0.1667, 0.1667, 0.422], ["Si", 0.3333, 0.5, 0.422], ["Si", 0.5, 0.8333, 0.422], ["Si", 0.5, 0.3333, 0.422], ["Si", 0.6667, 0.6667, 0.422], ["Si", 0.8333, 0.0, 0.422], ["Si", 0.6667, 0.1667, 0.422], ["Si", 0.8333, 0.5, 0.422], ["Si", 0.0, 0.8333, 0.422], ["Si", 0.0, 0.3333, 0.422], ["C", 1.0, 0.5, 0.4087], ["C", 0.1667, 0.8333, 0.4087], ["C", 0.0, 0.0, 0.4087], ["C", 0.1667, 0.3333, 0.4087], ["C", 0.3333, 0.6667, 0.4087], ["C", 0.3333, 0.1667, 0.4087], ["C", 0.5, 0.5, 0.4087], ["C", 0.6667, 0.8333, 0.4087], ["C", 0.5, 1.0, 0.4087], ["C", 0.6667, 0.3333, 0.4087], ["C", 0.8333, 0.6667, 0.4087], ["C", 0.8333, 0.1667, 0.4087], ["Si", 1.0, 0.5, 0.3685], ["Si", 0.1667, 0.8333, 0.3685], ["Si", 0.0, 0.0, 0.3685], ["Si", 0.1667, 0.3333, 0.3685], ["Si", 0.3333, 0.6667, 0.3685], ["Si", 0.3333, 0.1667, 0.3685], ["Si", 0.5, 0.5, 0.3685], ["Si", 0.6667, 0.8333, 0.3685], ["Si", 0.5, 1.0, 0.3685], ["Si", 0.6667, 0.3333, 0.3685], ["Si", 0.8333, 0.6667, 0.3685], ["Si", 0.8333, 0.1667, 0.3685], ["C", 0.1667, 0.6667, 0.3551], ["C", 0.3333, 0.0, 0.3551], ["C", 0.1667, 0.1667, 0.3551], ["C", 0.3333, 0.5, 0.3551], ["C", 0.5, 0.8333, 0.3551], ["C", 0.5, 0.3333, 0.3551], ["C", 0.6667, 0.6667, 0.3551], ["C", 0.8333, 0.0, 0.3551], ["C", 0.6667, 0.1667, 0.3551], ["C", 0.8333, 0.5, 0.3551], ["C", 0.0, 0.8333, 0.3551], ["C", 0.0, 0.3333, 0.3551], ["H", 0.1667, 0.6667, 0.3323], ["H", 0.3333, 0.0, 0.3323], ["H", 0.1667, 0.1667, 0.3323], ["H", 0.3333, 0.5, 0.3323], ["H", 0.5, 0.8333, 0.3323], ["H", 0.5, 0.3333, 0.3323], ["H", 0.6667, 0.6667, 0.3323], ["H", 0.8333, 0.0, 0.3323], ["H", 0.6667, 0.1667, 0.3323], ["H", 0.8333, 0.5, 0.3323], ["H", 0.0, 0.8333, 0.3323], ["H", 0.0, 0.3333, 0.3323], ["Si", 0.9952, 0.4983, 0.0008], ["Si", 0.1657, 0.8306, 0.0018], ["Si", 0.9958, 0.9946, 0.0017], ["Si", 0.1655, 0.3403, 0.0003], ["Si", 0.339, 0.674, 0.9995], ["Si", 0.3231, 0.1556, 0.998], ["Si", 0.4968, 0.4967, 0.9985], ["Si", 0.6671, 0.8321, 0.999], ["Si", 0.5036, 0.0069, 0.9977], ["Si", 0.6652, 0.331, 0.0033], ["Si", 0.8307, 0.6619, 0.0008], ["Si", 0.8411, 0.1675, 0.9992], ["C", 0.166, 0.6639, 0.0128], ["C", 0.3335, 0.9988, 0.0132], ["C", 0.1642, 0.1676, 0.012], ["C", 0.3351, 0.5031, 0.0126], ["C", 0.5038, 0.8394, 0.0127], ["C", 0.4925, 0.3265, 0.0119], ["C", 0.664, 0.6626, 0.0126], ["C", 0.8329, 0.9991, 0.0133], ["C", 0.6719, 0.1668, 0.0129], ["C", 0.8312, 0.4991, 0.0152], ["C", 0.997, 0.829, 0.0145], ["C", 0.9991, 0.3348, 0.0141], ["Si", 0.1667, 0.6658, 0.0534], ["Si", 0.3341, 0.0002, 0.0533], ["Si", 0.1666, 0.1671, 0.0531], ["Si", 0.334, 0.501, 0.0531], ["Si", 0.501, 0.8351, 0.0528], ["Si", 0.4973, 0.3314, 0.0531], ["Si", 0.6658, 0.6656, 0.0531], ["Si", 0.8329, 0.9999, 0.0534], ["Si", 0.668, 0.1658, 0.0533], ["Si", 0.8333, 0.5002, 0.0544], ["Si", 0.9987, 0.832, 0.0541], ["Si", 0.9993, 0.3334, 0.0538], ["C", 0.1667, 0.5, 0.0668], ["C", 0.3333, 0.8333, 0.0668], ["C", 0.1667, 1.0, 0.0668], ["C", 0.3333, 0.3333, 0.0668], ["C", 0.5, 0.6667, 0.0668], ["C", 0.5, 0.1667, 0.0668], ["C", 0.6667, 0.5, 0.0668], ["C", 0.8333, 0.8333, 0.0668], ["C", 0.6667, 1.0, 0.0668], ["C", 0.8333, 0.3333, 0.0668], ["C", 0.0, 0.6667, 0.0668], ["C", 0.0, 0.1667, 0.0668], ["Si", 0.1667, 0.5, 0.107], ["Si", 0.3333, 0.8333, 0.107], ["Si", 0.1667, 1.0, 0.107], ["Si", 0.3333, 0.3333, 0.107], ["Si", 0.5, 0.6667, 0.107], ["Si", 0.5, 0.1667, 0.107], ["Si", 0.6667, 0.5, 0.107], ["Si", 0.8333, 0.8333, 0.107], ["Si", 0.6667, 1.0, 0.107], ["Si", 0.8333, 0.3333, 0.107], ["Si", 0.0, 0.6667, 0.107], ["Si", 0.0, 0.1667, 0.107], ["C", 0.1667, 0.6667, 0.1205], ["C", 0.3333, 0.0, 0.1205], ["C", 0.1667, 0.1667, 0.1205], ["C", 0.3333, 0.5, 0.1205], ["C", 0.5, 0.8333, 0.1205], ["C", 0.5, 0.3333, 0.1205], ["C", 0.6667, 0.6667, 0.1205], ["C", 0.8333, 0.0, 0.1205], ["C", 0.6667, 0.1667, 0.1205], ["C", 0.8333, 0.5, 0.1205], ["C", 0.0, 0.8333, 0.1205], ["C", 0.0, 0.3333, 0.1205], ["Si", 0.1667, 0.6667, 0.1606], ["Si", 0.3333, 0.0, 0.1606], ["Si", 0.1667, 0.1667, 0.1606], ["Si", 0.3333, 0.5, 0.1606], ["Si", 0.5, 0.8333, 0.1606], ["Si", 0.5, 0.3333, 0.1606], ["Si", 0.6667, 0.6667, 0.1606], ["Si", 0.8333, 0.0, 0.1606], ["Si", 0.6667, 0.1667, 0.1606], ["Si", 0.8333, 0.5, 0.1606], ["Si", 0.0, 0.8333, 0.1606], ["Si", 0.0, 0.3333, 0.1606], ["C", 1.0, 0.5, 0.1738], ["C", 0.1667, 0.8333, 0.1738], ["C", 0.0, 0.0, 0.1738], ["C", 0.1667, 0.3333, 0.1738], ["C", 0.3333, 0.6667, 0.1738], ["C", 0.3333, 0.1667, 0.1738], ["C", 0.5, 0.5, 0.1738], ["C", 0.6667, 0.8333, 0.1738], ["C", 0.5, 1.0, 0.1738], ["C", 0.6667, 0.3333, 0.1738], ["C", 0.8333, 0.6667, 0.1738], ["C", 0.8333, 0.1667, 0.1738], ["Si", 1.0, 0.5, 0.2141], ["Si", 0.1667, 0.8333, 0.2141], ["Si", 0.0, 0.0, 0.2141], ["Si", 0.1667, 0.3333, 0.2141], ["Si", 0.3333, 0.6667, 0.2141], ["Si", 0.3333, 0.1667, 0.2141], ["Si", 0.5, 0.5, 0.2141], ["Si", 0.6667, 0.8333, 0.2141], ["Si", 0.5, 1.0, 0.2141], ["Si", 0.6667, 0.3333, 0.2141], ["Si", 0.8333, 0.6667, 0.2141], ["Si", 0.8333, 0.1667, 0.2141], ["C", 0.1667, 0.6667, 0.2275], ["C", 0.3333, 0.0, 0.2275], ["C", 0.1667, 0.1667, 0.2275], ["C", 0.3333, 0.5, 0.2275], ["C", 0.5, 0.8333, 0.2275], ["C", 0.5, 0.3333, 0.2275], ["C", 0.6667, 0.6667, 0.2275], ["C", 0.8333, 0.0, 0.2275], ["C", 0.6667, 0.1667, 0.2275], ["C", 0.8333, 0.5, 0.2275], ["C", 0.0, 0.8333, 0.2275], ["C", 0.0, 0.3333, 0.2275], ["H", 0.1667, 0.6667, 0.2503], ["H", 0.3333, 0.0, 0.2503], ["H", 0.1667, 0.1667, 0.2503], ["H", 0.3333, 0.5, 0.2503], ["H", 0.5, 0.8333, 0.2503], ["H", 0.5, 0.3333, 0.2503], ["H", 0.6667, 0.6667, 0.2503], ["H", 0.8333, 0.0, 0.2503], ["H", 0.6667, 0.1667, 0.2503], ["H", 0.8333, 0.5, 0.2503], ["H", 0.0, 0.8333, 0.2503], ["H", 0.0, 0.3333, 0.2503], ["O", 0.2951, 0.8962, 0.8717], ["O", 0.0503, 0.397, 0.6682], ["O", 0.5143, 0.7172, 0.6599], ["O", 0.3353, 0.6459, 0.6177], ["Si", 0.0049, 0.499, 0.6513], ["O", 0.0617, 0.889, 0.9216], ["O", 0.4941, 0.1154, 0.7643], ["O", 0.4559, 0.4273, 0.703], ["Si", 0.3492, 0.7353, 0.7205], ["O", 0.3726, 0.1526, 0.6159], ["O", 0.9848, 0.3418, 0.9181], ["O", 0.5084, 0.8518, 0.7071], ["O", 0.683, 0.8303, 0.9654], ["O", 0.3535, 0.1475, 0.7112], ["Si", 0.9643, 0.1951, 0.8349], ["Tm", 0.6838, 0.6242, 0.7165], ["Tm", 0.8575, 0.7928, 0.6541], ["Si", 0.69, 0.4266, 0.6528], ["Si", 0.1344, 0.9607, 0.9516], ["Si", 0.6979, 0.4787, 0.8125], ["Si", 0.3152, 0.4423, 0.6938], ["O", 0.4969, 0.8421, 0.9161], ["Si", 0.6672, 0.0033, 0.6292], ["O", 0.1868, 0.1014, 0.6518], ["Si", 0.2675, 0.0213, 0.6375], ["O", 0.3206, 0.4547, 0.6595], ["O", 0.3602, 0.7024, 0.966], ["O", 0.8266, 0.6147, 0.8301], ["O", 0.0286, 0.0974, 0.8457], ["O", 0.0686, 0.3089, 0.8122], ["O", 0.3187, 0.5773, 0.7091], ["O", 0.0268, 0.8158, 0.6792], ["O", 0.5156, 0.047, 0.9639], ["Si", 0.4914, 0.2897, 0.7012], ["O", 0.0025, 0.8541, 0.8052], ["Si", 0.1692, 0.8006, 0.6782], ["O", 0.0431, 0.3349, 0.7591], ["O", 0.3648, 0.5632, 0.9228], ["O", 0.1829, 0.3598, 0.8832], ["Si", 0.1132, 0.803, 0.7928], ["O", 0.3941, 0.3439, 0.9153], ["O", 0.9392, 0.4805, 0.7356], ["Si", 0.9073, 0.316, 0.741], ["O", 0.2185, 0.9061, 0.769], ["O", 0.5561, 0.292, 0.67], ["Si", 0.0453, 0.3901, 0.8856], ["O", 0.7748, 0.8307, 0.8356], ["O", 0.1426, 0.2887, 0.6176], ["O", 0.6385, 0.6202, 0.918], ["O", 0.5714, 0.5162, 0.8062], ["O", 0.1565, 0.8384, 0.9675], ["O", 0.1674, 0.2949, 0.7021], ["O", 0.6289, 0.3519, 0.7244], ["Tm", 0.286, 0.1141, 0.7538], ["Si", 0.1446, 0.3096, 0.7812], ["O", 0.8291, 0.6378, 0.9648], ["Si", 0.6172, 0.2831, 0.7575], ["O", 0.78, 0.9704, 0.9076], ["O", 0.2512, 0.0554, 0.8348], ["O", 0.6684, 0.997, 0.6631], ["Si", 0.225, 0.2608, 0.903], ["Si", 0.6787, 0.907, 0.8312], ["O", 0.6771, 0.863, 0.6163], ["O", 0.8476, 0.6827, 0.617], ["O", 0.1525, 0.3618, 0.9661], ["O", 0.6258, 0.1118, 0.8974], ["Si", 0.4811, 0.5124, 0.9297], ["O", 0.358, 0.7471, 0.7538], ["O", 0.0608, 0.5382, 0.8761], ["O", 0.4835, 0.0347, 0.8281], ["Si", 0.8966, 0.7873, 0.8322], ["O", 0.5669, 0.8447, 0.8065], ["Si", 0.3582, 0.7076, 0.9316], ["O", 0.2861, 0.116, 0.9619], ["Si", 0.8199, 0.4858, 0.952], ["Si", 0.6071, 0.8491, 0.6819], ["O", 0.1698, 0.883, 0.6162], ["Si", 0.6317, 0.957, 0.8975], ["Tm", 0.4378, 0.9096, 0.7832], ["O", 0.2315, 0.813, 0.8171], ["O", 0.0986, 0.1848, 0.9272], ["Tm", 0.6727, 0.1762, 0.8515], ["O", 0.8435, 0.4438, 0.6624], ["O", 0.3057, 0.9454, 0.6629], ["O", 0.4873, 0.4817, 0.9639], ["O", 0.6773, 0.3478, 0.9684], ["O", 0.9254, 0.2686, 0.862], ["O", 0.2154, 0.7057, 0.9228], ["O", 0.8087, 0.1476, 0.6166], ["Si", 0.0211, 0.2646, 0.9439], ["O", 0.5213, 0.9953, 0.6164], ["O", 0.6997, 0.5724, 0.6666], ["Tm", 0.1081, 0.7417, 0.8919], ["O", 0.4987, 0.5275, 0.6175], ["O", 0.9988, 0.9728, 0.9666], ["O", 0.0003, 0.4802, 0.6173], ["O", 0.7472, 0.4513, 0.7782], ["O", 0.142, 0.1629, 0.7745], ["O", 0.8972, 0.2295, 0.7116], ["Tm", 0.5648, 0.2037, 0.9322], ["Si", 0.1293, 0.0375, 0.8571], ["O", 0.6652, 0.3397, 0.8302], ["O", 0.9631, 0.4901, 0.966], ["O", 0.0094, 0.8577, 0.8603], ["O", 0.476, 0.3266, 0.767], ["O", 0.9724, 0.1305, 0.6638], ["O", 0.6678, 0.3718, 0.6194], ["O", 0.6186, 0.9267, 0.8624], ["O", 0.5605, 0.5992, 0.7524], ["O", 0.0194, 0.6367, 0.7829], ["O", 0.1285, 0.6612, 0.6581], ["Si", 0.4786, 0.4797, 0.7761], ["O", 0.8761, 0.1752, 0.964], ["Si", 0.4179, 0.5874, 0.6385], ["Si", 0.0148, 0.2594, 0.6872], ["Si", 0.3211, 0.9498, 0.8397], ["O", 0.9806, 0.0017, 0.6168], ["O", 0.7645, 0.4255, 0.9211], ["O", 0.3126, 0.4419, 0.7821], ["Tm", 0.8077, 0.8235, 0.9325], ["Si", 0.9004, 0.5715, 0.7578], ["O", 0.2302, 0.7736, 0.7077], ["Si", 0.0767, 0.1442, 0.6373], ["O", 0.7516, 0.24, 0.7566], ["O", 0.7949, 0.087, 0.8246], ["O", 0.7363, 0.8217, 0.6921], ["O", 0.8637, 0.678, 0.7417], ["O", 0.214, 0.1253, 0.8852]]}, "definitions": "The barrier for holes is the channel's valence edge less the insulator's, and that for electrons is the insulator's conduction edge less the channel's. By our own rule, the glass's valence edge passes over one filled level for every 20 anions, which in oxides usually puts it 0.2 to 0.7 eV under the highest, and with nitrogen can put it further. Its conduction edge passes over up to as many empty levels that are spread over fewer than ten atoms.", "run_times": ["r²SCAN and HSE06 on the channel's crystal in our DFT code (8 atoms): 8 s on 16 vCPUs (Intel Xeon).", "melt, quench and vibrations of the glass with PET-MAD, 6 runs (116 atoms): 1,670 to 2,416 s each on 4 vCPUs (AMD EPYC, Intel Xeon).", "r²SCAN relaxation of the glass in our DFT code, 6 runs (116 atoms): 146 to 759 s each on 16 vCPUs (AMD EPYC, Intel Xeon).", "levels of the glass in our DFT code, once with HSE06 and twice with dielectric-dependent PBE0, 6 runs (116 atoms): 254 to 1,258 s each on 16 vCPUs (AMD EPYC, Intel Xeon).", "melt and quench of the insulator on the channel with PET-MAD, 10 runs (296 atoms): 1,083 to 3,422 s each on 16 vCPUs (AMD EPYC).", "r²SCAN relaxation of the stack in our DFT code, 10 runs (392 atoms): 172 to 1,094 s each on 16 vCPUs (AMD EPYC, Intel Xeon)."]}